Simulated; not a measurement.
{"formula": "CuO", "space_group": "C2/m", "property": "band gap", "method": {"name": "HSE06, without phonons or spin–orbit coupling", "program": "dft", "known_error": "In our tests on nine magnetic oxides of copper, HSE06's gap was always wider than the measured one, by 1.4 eV on average."}, "notes": ["Whether the gap is direct is judged in the zone of the magnetic cell, which is twice as large as the crystal's primitive cell and folds its bands.", "The remaining notes are on the crystal's structure and ground state.", "r²SCAN binds monovalent Cu in oxides too weakly against divalent Cu and the metal, by about 0.1 eV for each Cu atom in our test against measurement. So it makes Cu₂O unstable against CuO and Cu, though the real one is stable.", "Without a U, r²SCAN can turn an insulating oxide or halide with moments into a metal.", "r²SCAN can give a metal moments that are too large, or that the real one lacks, and can choose the wrong order."], "caution": "The crystal's structure or ground state is in some doubt; see the notes after the results.", "structure": {"cell": {"a": 5.512, "b": 2.846, "c": 5.547, "beta": 115.44}, "sites": [["Cu", "2a", 0, 0, 0], ["Cu", "2d", 0, 0.5, 0.5], ["O", "4i", 0.1647, 0, 0.7594]], "relaxed_in": "r²SCAN", "starting_structure": "a calculated one from the Alexandria database"}, "values": {"band_gap_eV": 1.67, "gap_type": "indirect", "least_direct_gap_eV": 1.87, "sizes_of_the_largest_moments_within_atomic_spheres_μB": {"Cu": 0.72, "O": 0.14}}, "measured": ["Measured on CuO (monoclinic tenorite, AF1 collinear AFM phase, C2/c): ordered moment 0.68 μB (for Cu, neutron diffraction).", "Measured on CuO (C2/c): ordered moment 0.6 μB (for Cu, approximate)."], "ground_state": {"method": "r²SCAN", "program": "dft", "energy_above_hull_meV_per_atom": 102, "band_gap_eV": 0.0, "magnetic_order": "antiferromagnetic"}, "notes_on_the_results": {"notes": ["The structure was relaxed as a metal's, since r²SCAN leaves it no gap.", "The remaining notes are on the crystal's structure and ground state.", "The crystal lies 102 meV per atom above another structure of this formula, one from the Materials Project in space group C2/c. That structure was calculated in its measured magnetic order, which our search of orders doesn't reach."]}, "run_times": {"this_property": ["HSE06 single point with band energies, 2 runs (8 atoms, 250 k-points, spin-polarised): 40 s (bands at 7 k-points) and 52 s (bands at 9 k-points) on 16 vCPUs (AMD EPYC)."]}}